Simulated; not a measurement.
{"material": "amorphous SiO₂/largely crystalline HfO₂ with an oxide layer of 75% Ti and 25% Ce", "family": "dipole layers between amorphous silica and largely crystalline hafnia", "design": {"dopant": "Ti", "codopant": "Ce", "share": 25}, "added_cations_1e14_per_cm2": {"Ce": 1.81, "Ti": 5.44}, "method": "Learned potentials made this structure. NEP89 quenched the two films, and PET-MAD relaxed them, and then, with every mass set to 25 u, melted the middle of the stack at 5000 K, held it at 3200 K for 4.5 ps, cooled it to 1400 K in 9 ps and then to 100 K, and relaxed it. r²SCAN at 500 eV (PAW, Γ point, dipole correction) then relaxed it for up to 12 steps, towards 0.12 eV/Å. Atoms tagged 0 stayed where the potentials put them, and those tagged 2 moved as one body. The undoped stacks' and crystalline oxides' values were calculated beforehand in the DFT code, with the same PAW files. A threshold shift is the vacuum step of a blank, which is the same stack with a layer of HfO₂, less this stack's.", "check_against_measurements": "This method missed its check: for six elements, differences between mean shifts were 0.32 V off, where 0.25 was allowed and predicting no change gives 0.44. That supports a large change's direction, and not its size. The other quantities are unchecked. No measured shift was compared for Ce. Measured with Ti alone, in other stacks: about +0.25 V for 1 nm of its oxide (Maeng et al., Applied Physics Letters 96, 082905, 2010).", "limits": "There is no silicon channel, gate metal or fixed charge, and the layer was put at the interface by hand. The potentials have no explicit long-range electrostatics. PET-MAD's energies favour large dipoles more than r²SCAN's do, so it probably exaggerates differences between layers. The slab's free faces can set its gap. The melt's height is fixed by an assumed volume for each oxide, which the added thickness mostly repeats.", "note": "This is one small glass. Its step scatters from glass to glass by 0.6 to 1.2 V, depending on the layer, so only the mean of many is a prediction. A state's shares are as the DFT code divides it among the atoms, and another division would give other shares.", "zero_of_the_shifts": "The blank only adds HfO₂ to HfO₂, which should shift nothing, yet its vacuum step lies 0.26 ± 0.05 V from that of the stack with no layer, for an unknown cause. So the zero of these shifts is unsure by about that much, and those from the blank were mostly more negative than the measured ones.", "threshold_shift_of_all_cells_V": {"mean": -0.278, "standard_error": 0.061, "cells": 122, "mean_from_the_stack_with_no_layer": -0.015}, "r2SCAN": {"vacuum_step_hafnia_less_silica_eV": -1.534, "slab_gap_eV": 1.355, "highest_filled_state_shares": {"O": 0.93, "Si": 0.02, "Hf": 0.01, "Ce": 0.01, "Ti": 0.03}, "lowest_empty_state_shares": {"O": 0.05, "Si": 0.0, "Hf": 0.0, "Ce": 0.94, "Ti": 0.0}, "threshold_shift_V": 0.527, "largest_force_left_eV_per_angstrom": 0.108, "dopants": {"Ce": {"effective_coordination_number": 5.8, "oxygen_bond_angstrom": 2.287, "share_of_its_oxygens_on_Si": 0.23, "share_of_its_oxygens_on_Hf": 0.85}, "Ti": {"effective_coordination_number": 4.47, "oxygen_bond_angstrom": 1.876, "share_of_its_oxygens_on_Si": 0.44, "share_of_its_oxygens_on_Hf": 0.56}}, "Si_O_Si_bridges": 41, "oxygens_on_one_Si": 14, "O_O_bonds": 0}, "structure_from_the_learned_potentials": {"cell_angstrom": [10.5, 10.5, 29.0], "elements": "O Si O Si O O O O O O Si O Si O O O O Si O Si O O O Si O O Si O O O O Si Si Si O O Si O Si O O O O O O O Si Si Si O Si O Si Si O Si O O O O Si O Si Si O O O O O O Si O O Hf O O Hf Hf Hf Hf O Hf O O Hf O Hf Hf Hf Hf O Hf O O O Hf O O Hf Hf O O O O O O O O O O O Hf Hf O O O O O Hf O Hf Hf O Hf Hf O O O Hf O O O O O O O Hf O O O O O O O Ce O O Ti O O Ti O O Ti Ti O Ti O Ce Ti O O O O O O O O", "tags": "011100111010010010100100011001100000111000110001110100000111101111111011211212222112122221111221122112222122121211212221211211122221121111121211111111111111111111111111", "positions_angstrom": [[3.092, 1.121, 7.612], [0.89, 9.29, 10.52], [5.332, 6.251, 9.708], [6.671, 1.368, 11.672], [2.183, 6.984, 5.821], [3.866, 6.94, 7.862], [2.01, 2.186, 9.637], [0.014, 7.978, 10.134], [1.819, 3.006, 14.288], [9.058, 6.115, 8.53], [2.652, 2.445, 11.141], [5.565, 9.463, 7.454], [1.804, 0.98, 8.578], [0.285, 5.399, 10.285], [3.583, 2.873, 5.798], [0.832, 9.074, 6.459], [6.91, 2.116, 10.26], [8.568, 6.41, 7.02], [1.82, 10.018, 9.392], [7.041, 9.083, 8.015], [3.903, 4.361, 8.095], [1.897, 8.849, 11.797], [1.005, 6.893, 8.132], [4.42, 4.039, 6.581], [9.868, 6.897, 6.13], [4.787, 8.328, 11.311], [9.696, 1.134, 11.542], [9.535, 0.22, 5.451], [8.294, 2.97, 8.081], [9.17, 2.83, 14.056], [5.531, 0.295, 11.506], [8.001, 0.454, 5.984], [0.483, 0.132, 6.186], [3.167, 1.306, 6.007], [6.786, 10.088, 5.246], [8.024, 4.979, 6.397], [1.644, 5.223, 11.154], [0.221, 8.241, 13.715], [7.545, 5.373, 11.607], [7.524, 7.674, 7.262], [7.779, 2.079, 5.805], [0.487, 0.898, 7.633], [6.787, 8.7, 9.555], [8.752, 5.139, 12.654], [7.997, 10.326, 7.513], [5.934, 3.531, 6.788], [3.774, 6.914, 6.217], [8.175, 3.012, 9.722], [1.154, 4.029, 15.34], [4.102, 3.14, 11.529], [7.532, 3.424, 6.729], [1.666, 6.274, 12.388], [3.947, 5.738, 8.968], [5.308, 9.598, 5.857], [4.627, 8.132, 5.505], [0.841, 7.464, 6.609], [4.285, 0.281, 5.439], [7.241, 6.926, 11.288], [8.178, 0.817, 12.182], [10.183, 10.318, 10.786], [9.135, 4.459, 14.083], [4.343, 5.45, 5.753], [10.418, 6.598, 9.288], [5.96, 7.583, 10.475], [7.891, 4.495, 10.285], [2.78, 7.819, 14.252], [1.687, 3.685, 11.633], [2.848, 5.613, 10.131], [9.471, 2.332, 10.456], [1.712, 0.873, 5.374], [1.646, 7.74, 13.087], [5.023, 4.787, 20.014], [3.704, 3.078, 21.747], [8.952, 6.43, 19.626], [9.644, 0.322, 15.096], [8.904, 8.324, 23.702], [3.183, 9.743, 15.585], [10.201, 3.073, 23.33], [2.29, 8.325, 22.229], [4.953, 3.073, 23.331], [6.425, 10.073, 21.94], [6.376, 9.136, 16.213], [4.995, 8.39, 19.537], [8.954, 6.572, 21.744], [6.098, 1.537, 17.561], [8.904, 1.326, 23.702], [10.201, 6.572, 23.33], [10.202, 10.072, 23.331], [7.538, 1.323, 22.226], [1.406, 8.394, 18.329], [9.92, 1.616, 19.089], [3.784, 2.985, 19.608], [6.406, 7.12, 15.608], [8.953, 10.072, 21.744], [3.655, 8.326, 23.705], [7.88, 1.196, 14.469], [6.788, 10.048, 14.58], [3.655, 4.83, 23.706], [2.289, 4.826, 22.23], [4.034, 6.644, 19.573], [6.357, 2.242, 13.049], [0.846, 4.823, 23.752], [3.655, 1.326, 23.704], [8.905, 4.825, 23.702], [1.176, 6.575, 21.941], [4.898, 0.251, 16.534], [8.955, 3.074, 21.743], [6.098, 8.322, 23.75], [7.75, 1.351, 20.202], [6.426, 3.073, 21.941], [2.639, 6.709, 18.063], [4.952, 10.072, 23.331], [6.347, 4.677, 18.536], [5.078, 6.052, 17.798], [6.097, 1.323, 23.752], [0.226, 6.816, 18.875], [1.176, 3.074, 21.942], [1.176, 10.075, 21.942], [7.539, 4.823, 22.226], [4.991, 1.237, 19.406], [2.288, 1.325, 22.23], [8.628, 10.194, 19.429], [1.787, 0.739, 15.622], [7.538, 8.324, 22.227], [3.916, 10.059, 19.674], [2.484, 4.923, 20.041], [2.52, 1.303, 20.101], [3.704, 10.074, 21.746], [4.952, 6.572, 23.33], [6.425, 6.573, 21.939], [3.705, 6.576, 21.746], [8.1, 5.025, 15.194], [7.59, 3.033, 18.308], [0.847, 8.324, 23.754], [4.444, 4.618, 14.407], [2.25, 3.132, 18.261], [1.363, 5.028, 18.37], [7.728, 4.827, 20.151], [1.298, 8.783, 16.303], [0.847, 1.323, 23.754], [5.002, 3.261, 17.896], [6.097, 4.822, 23.752], [2.46, 8.375, 20.105], [10.397, 9.688, 18.599], [4.128, 6.274, 15.773], [2.706, 10.046, 18.014], [6.993, 2.078, 15.904], [0.522, 1.637, 14.523], [7.242, 10.297, 17.919], [3.94, 10.092, 13.772], [8.129, 6.592, 16.152], [7.842, 6.116, 17.933], [8.133, 8.278, 20.0], [10.16, 8.579, 15.438], [3.985, 9.962, 12.017], [8.366, 8.568, 16.168], [5.072, 3.688, 12.983], [1.993, 4.995, 16.328], [1.155, 1.309, 17.84], [8.836, 2.986, 19.653], [0.13, 4.931, 14.467], [0.34, 2.888, 16.263], [0.27, 1.32, 12.72], [6.168, 4.859, 12.286], [9.987, 6.88, 16.014], [10.077, 4.398, 19.19], [4.373, 8.321, 16.362], [2.854, 0.933, 11.685]]}, "structure_after_r2SCAN": {"cell_angstrom": [10.5, 10.5, 29.0], "elements": "O Si O Si O O O O O O Si O Si O O O O Si O Si O O O Si O O Si O O O O Si Si Si O O Si O Si O O O O O O O Si Si Si O Si O Si Si O Si O O O O Si O Si Si O O O O O O Si O O Hf O O Hf Hf Hf Hf O Hf O O Hf O Hf Hf Hf Hf O Hf O O O Hf O O Hf Hf O O O O O O O O O O O Hf Hf O O O O O Hf O Hf Hf O Hf Hf O O O Hf O O O O O O O Hf O O O O O O O Ce O O Ti O O Ti O O Ti Ti O Ti O Ce Ti O O O O O O O O", "tags": "011100111010010010100100011001100000111000110001110100000111101111111011211212222112122221111221122112222122121211212221211211122221121111121211111111111111111111111111", "positions_angstrom": [[3.092, 1.121, 7.612], [0.818, 9.292, 10.432], [5.333, 6.247, 9.692], [6.535, 1.301, 11.514], [2.183, 6.984, 5.821], [3.866, 6.94, 7.862], [1.94, 2.2, 9.613], [-0.024, 7.942, 10.122], [1.612, 2.853, 14.159], [9.058, 6.115, 8.53], [2.584, 2.425, 11.11], [5.565, 9.463, 7.454], [1.804, 0.98, 8.578], [0.274, 5.33, 10.206], [3.583, 2.873, 5.798], [0.832, 9.074, 6.459], [6.805, 2.092, 10.138], [8.568, 6.41, 7.02], [1.83, 10.006, 9.37], [7.041, 9.083, 8.015], [3.903, 4.361, 8.095], [1.792, 8.859, 11.735], [1.005, 6.893, 8.132], [4.42, 4.039, 6.581], [9.868, 6.897, 6.13], [4.698, 8.297, 11.269], [9.541, 1.056, 11.417], [9.535, 0.22, 5.451], [8.294, 2.97, 8.081], [8.997, 2.711, 13.887], [5.363, 0.272, 11.339], [8.001, 0.454, 5.984], [0.483, 0.132, 6.186], [3.167, 1.306, 6.007], [6.786, 10.088, 5.246], [8.024, 4.979, 6.397], [1.61, 5.185, 11.1], [-0.005, 8.208, 13.501], [7.416, 5.368, 11.51], [7.524, 7.674, 7.262], [7.779, 2.079, 5.805], [0.487, 0.898, 7.633], [6.762, 8.712, 9.556], [8.65, 5.044, 12.49], [7.997, 10.326, 7.513], [5.934, 3.531, 6.788], [3.774, 6.914, 6.217], [8.077, 3.019, 9.688], [0.957, 3.908, 15.171], [4.063, 3.091, 11.398], [7.532, 3.424, 6.729], [1.548, 6.25, 12.317], [3.947, 5.738, 8.968], [5.308, 9.598, 5.857], [4.627, 8.132, 5.505], [0.841, 7.464, 6.609], [4.285, 0.281, 5.439], [7.172, 6.945, 11.296], [8.022, 0.688, 12.015], [10.082, 10.32, 10.562], [8.959, 4.343, 13.912], [4.343, 5.45, 5.753], [10.414, 6.572, 9.268], [5.915, 7.6, 10.455], [7.712, 4.508, 10.171], [2.551, 7.796, 14.156], [1.654, 3.669, 11.631], [2.847, 5.598, 10.132], [9.348, 2.366, 10.478], [1.712, 0.873, 5.374], [1.453, 7.725, 12.961], [4.696, 4.69, 19.77], [3.344, 2.985, 21.484], [8.614, 6.343, 19.366], [9.417, 0.241, 14.992], [8.544, 8.231, 23.439], [2.928, 9.67, 15.456], [9.841, 2.98, 23.067], [1.93, 8.233, 21.966], [4.593, 2.981, 23.068], [6.065, 9.981, 21.676], [6.114, 9.048, 15.98], [4.671, 8.286, 19.313], [8.594, 6.48, 21.481], [5.845, 1.434, 17.374], [8.544, 1.233, 23.438], [9.841, 6.48, 23.066], [9.842, 9.98, 23.068], [7.178, 1.23, 21.963], [1.078, 8.286, 18.099], [9.606, 1.511, 18.908], [3.482, 2.887, 19.357], [6.12, 7.022, 15.342], [8.593, 9.979, 21.481], [3.295, 8.233, 23.442], [7.653, 1.108, 14.308], [6.574, 9.961, 14.368], [3.295, 4.737, 23.443], [1.929, 4.734, 21.967], [3.705, 6.546, 19.332], [6.259, 2.178, 12.895], [0.485, 4.731, 23.489], [3.295, 1.234, 23.441], [8.545, 4.732, 23.44], [0.816, 6.482, 21.678], [4.642, 0.161, 16.352], [8.595, 2.981, 21.48], [5.738, 8.23, 23.487], [7.384, 1.261, 19.922], [6.066, 2.98, 21.678], [2.317, 6.622, 17.827], [4.592, 9.98, 23.068], [6.023, 4.588, 18.286], [4.77, 5.969, 17.562], [5.737, 1.23, 23.49], [-0.115, 6.718, 18.602], [0.816, 2.981, 21.68], [0.816, 9.983, 21.679], [7.179, 4.73, 21.963], [4.661, 1.136, 19.185], [1.928, 1.232, 21.967], [8.32, 10.099, 19.206], [1.535, 0.652, 15.509], [7.178, 8.231, 21.964], [3.6, 9.952, 19.429], [2.141, 4.846, 19.794], [2.172, 1.197, 19.826], [3.344, 9.982, 21.483], [4.592, 6.48, 23.067], [6.065, 6.48, 21.676], [3.344, 6.484, 21.483], [7.868, 4.893, 14.976], [7.314, 2.973, 18.046], [0.487, 8.231, 23.491], [4.244, 4.487, 14.277], [1.957, 3.047, 18.035], [1.045, 4.935, 18.125], [7.389, 4.736, 19.892], [0.992, 8.677, 16.09], [0.487, 1.23, 23.491], [4.713, 3.15, 17.667], [5.737, 4.73, 23.489], [2.124, 8.293, 19.858], [10.093, 9.607, 18.37], [3.862, 6.225, 15.542], [2.403, 9.935, 17.772], [6.727, 1.975, 15.712], [0.28, 1.52, 14.383], [6.974, 10.185, 17.676], [3.797, 10.016, 13.682], [7.842, 6.489, 15.9], [7.534, 6.018, 17.676], [7.806, 8.182, 19.741], [9.874, 8.485, 15.221], [3.85, 9.919, 11.931], [8.088, 8.453, 15.972], [4.982, 3.638, 12.874], [1.804, 4.895, 16.117], [0.841, 1.209, 17.676], [8.515, 2.912, 19.417], [-0.05, 4.815, 14.296], [0.096, 2.828, 16.121], [0.109, 1.142, 12.61], [6.054, 4.859, 12.226], [9.706, 6.764, 15.739], [9.761, 4.308, 18.967], [4.128, 8.242, 16.22], [2.728, 0.927, 11.678]]}, "run_times": ["melt and quench of 2 cells with the learned potential PET-MAD, 64 runs (168 atoms): 2,931 to 5,860 s each on 4 vCPUs (AMD EPYC).", "r²SCAN relaxation, 128 runs (168 atoms): 215 to 11,271 s each on 16 vCPUs (AMD EPYC, Intel Xeon).", "HSE06 single point, 4 runs (168 atoms): 455 to 694 s each on 16 vCPUs (AMD EPYC)."]}